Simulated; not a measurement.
{"formula": "BiInS2", "space_group": "C2/m", "property": "surface energy and work function", "of": {"face": "(0 0 1)", "terminations": ["Bi, with S at 0.12 Å beneath it as cut", "S, with In at 1.10 Å beneath it as cut"]}, "method": {"name": "r²SCAN+rVV10 on a slab", "program": "dft", "known_error": "In our r²SCAN tests, work functions were 0.2 eV too low on average and up to 0.7 (37 faces of 16 crystals), and five elements' mean surface energies within 21% of measurement; compounds' are untested."}, "notes": ["The surface stress is rough: in our test on one face of a metal, it went from 0.8 to 1.9 N/m with the mesh and the thickness.", "The cut breaks 6.0 In–S (2.55 to 2.61 Å) and 3.0 Bi–S (2.96 Å) bonds per nm², for the two new faces together.", "The slab's two sides differ, so its energy and stress are their means, and any pair of numbers is in the order of the terminations.", "The slab is bare and stoichiometric. A learned potential (PET-OMat) chose its cut and starting positions, from which r²SCAN+rVV10 relaxed it, with its middle held. A reconstruction may have been missed, and no other thickness was tried.", "The values leave out spin–orbit coupling."], "values": {"mean_surface_energy_J_per_m2": 0.57, "work_function_eV": [3.98, 6.59], "mean_tensile_surface_stress_averaged_over_directions_N_per_m": 0.9, "outer_atoms_move_out_from_slab_middle_A": [{"Bi": -0.7}, {"S": 0.21}]}, "structure": {"cell": {"a": 16.721, "b": 3.987, "c": 6.389, "beta": 91.21}, "sites": [["Bi", "4i", 0.2466, 0, 0.6823], ["In", "2a", 0, 0, 0], ["In", "2d", 0, 0.5, 0.5], ["S", "4i", 0.0852, 0, 0.6631], ["S", "4i", 0.4156, 0, 0.828]], "relaxed_in": "r²SCAN+rVV10", "starting_structure": "a calculated one from the Alexandria database", "slab": {"atoms": 24, "thickness_A": 19.2, "surface_cell": {"a": 3.99, "b": 8.6, "gamma": 76.6}}}, "ground_state": {"method": "r²SCAN+rVV10", "program": "dft", "energy_above_hull_meV_per_atom": 32, "magnetic_order": "none"}, "notes_on_the_results": {"notes": ["Another cut of this face gives 0.58 J/m².", "The remaining notes are on the crystal's structure and ground state.", "Spin–orbit coupling takes the ground state's density of states at the Fermi level from 0.03 to 0.06 per eV per atom."]}, "run_times": {"this_property": ["The learned potential PET-OMat, first guess at the structure, which DFT may not use (8 atoms): 8 s on 4 vCPUs (AMD EPYC).", "The learned potential PET-OMat, screening and relaxations of candidate slabs, 4 runs (at most 112 atoms): from 45 s (1 face) to 7.8 min (15 faces) on 16 vCPUs, summing to 10 min.", "r²SCAN+rVV10 relaxation in a fixed cell, 5 runs (cell with vacuum): from 71 s (32 atoms, 30 k-points, 10 steps) to 1.9 min (48 atoms, 25 k-points, 8 steps) on 16 vCPUs (AMD EPYC), summing to 7.1 min.", "r²SCAN+rVV10 single point, 10 runs: from 25 s (8 atoms, 1,078 k-points) to 96 s (48 atoms, 49 k-points, cell with vacuum) on 16 vCPUs (AMD EPYC), summing to 8.4 min.", "Together these used 7.0 vCPU-hours.", "These runs were for 5 cuts of its faces together."]}}